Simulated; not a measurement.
{"formula": "C6H6CuN8O4", "space_group": "P2_1/c", "property": "relaxed structure and formation energy", "method": {"name": "r²SCAN+rVV10", "program": "dft", "known_error": "On molecular and organic crystals with hydrogen in our tests, none with a Hubbard U, it put 14 formation energies 0.1 eV per atom below their measured enthalpies, and made volumes 5% too small, on average. Its competing phases and elements may have used one too. Put on one zero, their energies agreed within 0.13 meV per atom in nine of ten, but about one magnetic run in fifty ended in another state."}, "notes": ["The hull is built from a list of measured and predicted phases of these elements, in the same method. Most of those were relaxed by a learned potential and then loosely by DFT, which in a few left the potential's cell as it was.", "In our tests the cohesive energies of 22 transition metals missed by 0.4 eV per atom on average, and a compound carries its elements' errors in proportion.", "The formation energy leaves out zero-point energy, which matters with so much hydrogen.", "An organic compound can lie far above the hull and still keep, since its bonds change only over high barriers.", "The groups are judged by their atoms' distances, and leave out bonds to metals.", "A label such as C1 counts that element's sites, in the structure's order.", "The formation energy is relative to fcc Cu, graphite, O₂ molecules, N₂ molecules and H₂ molecules.", "Our list of phases has no other structure of this formula, so none was compared.", "r²SCAN binds monovalent Cu in oxides too weakly against divalent Cu and the metal, by about 0.1 eV for each Cu atom in our test against measurement. So it makes Cu₂O unstable against CuO and Cu, though the real one is stable.", "Without a U, the gap in r²SCAN+rVV10 of a compound with moments on an open d shell can be several times too narrow.", "r²SCAN+rVV10 can choose the wrong magnetic order, or give one to a crystal that really has none."], "caution": "Some of these results are doubtful; see the notes after them.", "structure": {"cell": {"a": 4.682, "b": 11.796, "c": 9.11, "beta": 101.73}, "sites": [["Cu", "2a", 0, 0, 0], ["C", "4e", 0.1835, 0.2188, 0.0435], ["C", "4e", 0.3212, 0.1718, 0.4986], ["C", "4e", 0.3282, 0.6119, 0.7704], ["O", "4e", 0.0827, 0.2154, 0.1582], ["O", "4e", 0.1822, 0.1385, 0.9498], ["N", "4e", 0.2768, 0.0108, 0.6654], ["N", "4e", 0.3237, 0.5303, 0.6709], ["N", "4e", 0.4271, 0.1001, 0.6273], ["N", "4e", 0.4294, 0.5309, 0.2868], ["H", "4e", 0.1612, 0.6752, 0.7738], ["H", "4e", 0.1579, 0.1246, 0.4194], ["H", "4e", 0.5019, 0.1917, 0.4443]], "relaxed_in": "r²SCAN+rVV10", "before_relaxation": {"source": "a measured one from the Crystallography Open Database", "space_group": "P2_1/c", "cell": {"a": 4.8, "b": 11.794, "c": 9.486, "beta": 103.67}, "sites": [["Cu", "2a", 0, 0, 0], ["C", "4e", 0.1805, 0.2186, 0.044], ["C", "4e", 0.3258, 0.1749, 0.5038], ["C", "4e", 0.3277, 0.6125, 0.7683], ["O", "4e", 0.0775, 0.2177, 0.1498], ["O", "4e", 0.179, 0.1376, 0.9559], ["N", "4e", 0.2817, 0.0134, 0.6642], ["N", "4e", 0.322, 0.5318, 0.6721], ["N", "4e", 0.4319, 0.1021, 0.6301], ["N", "4e", 0.4318, 0.5289, 0.2828], ["H", "4e", 0.1872, 0.6674, 0.7654], ["H", "4e", 0.1899, 0.1327, 0.4306], ["H", "4e", 0.4846, 0.1968, 0.4627]]}}, "values": {"formation_energy_eV_per_atom": -0.208, "energy_above_hull_meV_per_atom": 303, "cohesive_energy_eV_per_atom": 4.77, "band_gap_eV": 1.9, "gap_is_direct": false, "least_direct_gap_eV": 2.45, "density_g_per_cm3": 2.14, "volume_Å3_per_atom": 9.85, "magnetic_order": "ferromagnetic", "kind_of_order_is_decided_in_this_method": false, "net_moment_μB_per_formula_unit": 1.0, "covalent_groups_of_non_metals_per_formula_unit": {"C3H3N4O2": 2}, "dimensions_of_bonding": 2, "is_polar": false, "nearest_neighbours_Å": {"C–H": 1.09, "C–O": 1.23, "N–N": 1.29, "C–N": 1.32, "Cu–O": 1.94}, "neighbours": {"Cu": "2 O at 1.94 Å and 2 N at 1.97 Å [CuO₂N₂ square]", "C1": "2 O at 1.23 and 1.27 Å (126° apart) and 1 C at 1.53 Å", "C2": "2 H at 1.09 Å (108° apart), 1 N at 1.45 Å and 1 C at 1.53 Å (N–C–C 112°)", "C3": "1 H at 1.09 Å and 2 N at 1.32 and 1.33 Å (N–C–N 107°)", "O1": "1 C at 1.23 Å", "O2": "1 C at 1.27 Å and 1 Cu at 1.94 Å (C–O–Cu 114°)", "N1 and N4": "2 N at 1.29 to 1.35 Å (107 to 110° apart)", "N2": "1 C at 1.32 Å, 1 N at 1.35 Å (C–N–N 107°) and 1 Cu at 1.97 Å", "N3": "2 C at 1.33 and 1.45 Å and 1 N at 1.35 Å", "H1, H2 and H3": "1 C at 1.09 Å"}, "lowest_mixture_of_other_formulas": [{"formula": "NH4HCO3", "space_group": "Pccn", "share_of_atoms": 0.4, "formation_energy_eV_per_atom": -0.965, "structure_is_from": "the Materials Project"}, {"formula": "N2", "space_group": "P4_2/mnm", "share_of_atoms": 0.24, "formation_energy_eV_per_atom": -0.047, "structure_is_from": "the Materials Project"}, {"formula": "C3H3O3N3", "space_group": "C2/c", "share_of_atoms": 0.16, "formation_energy_eV_per_atom": -0.711, "structure_is_from": "the Materials Project"}, {"formula": "C", "share_of_atoms": 0.16}, {"formula": "Cu", "share_of_atoms": 0.04}], "energy_above_that_mixture_meV_per_atom": 303}, "measured": ["Measured at an unlisted temperature: a = 4.800 Å, b = 11.794 Å, c = 9.486 Å and β = 103.67° (Yu et al., Crystal Growth & Design, 2008; COD 4503044). The relaxed volume is 5.6% smaller. In the measured cell, the relaxed fractional coordinates put every atom but H within 0.09 Å of its measured place, and every H within 0.22 Å. A measured place of H is often rough, above all where it was found with X-rays, which hardly see H and put it too near the atom that it is bonded to.", "Measured: volume 10.44 Å³/atom (293 K, diffraction)."], "notes_on_the_results": {"notes": ["DFT reaches this structure both by itself and after a learned potential has taken the relaxation's first steps. No distortion of lower symmetry was looked for, except any that an order of spins or orbitals brings, so the crystal may be unstable against one.", "The lowest orders that were compared lie within 1 meV per magnetic atom of each other, so in this method the crystal would order only below about 10 K, if at all, unless other pairs of spins couple more strongly.", "Its volume ends 6% smaller than in the measured structure from which it began. The calculation leaves out thermal and zero-point expansion.", "The strongest bonds, judged by their lengths, form layers, and the shortest contact between those is O–H at 1.91 Å. Between atoms other than H it is O–N at 2.87 Å.", "The relaxed crystal is itself among the listed phases, and the Materials Project or the COD lists a sample in its space group.", "The magnetic order is undecided, since the lowest states are too close to rank with confidence.", "The band gap runs from the top of the valence bands at the zone-boundary point k = (0.5, 0.5, −0.5) in the majority spin to the bottom of the conduction bands at Γ in the other. The least direct gap within one spin lies at Γ. Here k is in the reciprocal axes of the conventional cell."]}, "run_times": {"relaxation_and_ground_state": ["The learned potential PET-MAD, first guess at the structure, which DFT may not use (50 atoms): 16 s on 4 vCPUs (Intel Xeon).", "r²SCAN+rVV10 single point, 11 runs: from 7 s (50 atoms, 20 k-points, light settings) to 24 s (100 atoms, 8 k-points, spin-polarised, light settings) on 16 vCPUs, summing to 3.0 min.", "r²SCAN+rVV10 relaxation, 7 runs (spin-polarised): from 30 s (50 atoms, 84 k-points, 2 steps) to 2.1 min (100 atoms, 48 k-points, 2 steps) on 16 vCPUs (AMD EPYC), summing to 7.9 min.", "r²SCAN+rVV10 single point with band energies, 2 runs (50 atoms, 96 k-points, spin-polarised): 45 s (bands at 25 k-points) and 60 s (bands at 73 k-points) on 16 vCPUs (AMD EPYC).", "Together these used 3.4 vCPU-hours."]}}